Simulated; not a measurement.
{"formula": "Fe2TiO4", "space_group": "Imma", "property": "relaxed structure and ground state", "method": {"name": "revPBE+D3", "program": "dft", "in_general": "The crystal is relaxed with density functional theory in a plane-wave PAW code, using revPBE+D3, with spin. That is revPBE, a GGA functional, with the D3(BJ) correction for dispersion forces. DFT starts from a learned potential's guess (PET-MAD or PET-OMat) where that lies near the starting structure, and from the starting structure too where the guess goes far. A few collinear magnetic orders are tried wherever a moment survives, and the relaxation keeps the starting symmetry unless such an order lowers it. All this is at 0 K, for perfectly ordered crystals, without zero-point energy, spin–orbit coupling or a Hubbard U.", "caveats": ["The ground state's runs didn't search the filling of the open d or f shell, so a state of lower energy, perhaps with a gap, may have been missed.", "The real crystal is a cubic inverse spinel, with Ti and Fe mixed on the octahedral sites. This is an ordered model of it, in Imma, whose a and b axes lie at 45° to the cube's."]}, "caution": "Some of these results are doubtful; see the notes after them.", "structure": {"cell": {"a": 5.81, "b": 5.988, "c": 8.533}, "sites": [["Fe", "4c", 0.25, 0.25, 0.25], ["Fe", "4e", 0, 0.25, 0.6352], ["Ti", "4a", 0, 0, 0], ["O", "8h", 0, 0.0069, 0.2337], ["O", "8i", 0.2346, 0.25, 0.0041]], "relaxed_in": "revPBE+D3", "starting_structure": "a guess, made by putting its elements into the structure of NiFe2O4 from the Materials Project", "before_relaxation": {"space_group": "Imma", "cell": {"a": 6.054, "b": 6.057, "c": 8.507}, "sites": [["Fe", "4c", 0.25, 0.25, 0.25], ["Fe", "4e", 0, 0.25, 0.6225], ["Ti", "4a", 0, 0, 0], ["O", "8h", 0, 0.0135, 0.2477], ["O", "8i", 0.2404, 0.25, 0.0084]]}}, "values": {"volume_Å3_per_atom": 10.6, "density_g_per_cm3": 5.0, "formation_energy_eV_per_atom": -1.784, "band_gap_eV": 0.0, "magnetic_order": "ferrimagnetic", "net_spin_moment_μB_per_formula_unit": 0.14, "largest_atomic_spin_moment_μB": 3.19}, "notes_on_the_results": {"notes": ["Relaxed Fe₂TiO₄: space group Imma, 14 atoms in the primitive cell, 10.60 Å³ per atom, 5.00 g/cm³", "Neighbours: Fe1 has 6 O (4 at 2.06 and 2 at 2.10 Å) [FeO₆ octahedron, angles 84 to 96°]. Fe2 has 4 O (2 at 1.90 and 2 at 1.95 Å) [FeO₄ tetrahedron, angles 105 to 111°]. Ti has 6 O (2 at 2.00 and 4 at 2.02 Å) [TiO₆ octahedron, angles 85 to 95°]. O1 has 3 Fe (1 at 1.90 and 2 at 2.06 Å) and 1 Ti at 2.00 Å. O2 has 2 Fe at 1.95 and 2.10 Å and 2 Ti at 2.02 Å. The shortest Fe–Fe distance is 2.91 Å, Fe–Ti 2.98 Å and Ti–Ti 2.99 Å.", "DFT ends in this structure both from the starting structure and from a learned potential's guess.", "Formation energy: −1.784 eV per atom, from ferromagnetic bcc Fe (space group Im-3m), ω-Ti (space group P6/mmm; revPBE+D3 puts this form 19 meV per atom lower than hcp Ti) and O₂ molecules.", "D3's coefficients for Fe aren't steady in this crystal. As its lengths go from 85% to 102%, their change moves D3's energy by 98 meV per atom, by the program s-dftd3. In our tests of HSE06+D3, crystals in which it moved by over 8 meV per atom typically came out 2% larger in volume than in r²SCAN+rVV10, and others 3% smaller. So this cell and its energy may be false.", "Magnetism: ferrimagnetic, with a net moment of 0.14 μB per formula unit (μ₀M = 0.022 T). Spins are parallel out to 2.91 Å, and opposed in all of the Fe1–Fe2 pairs at 3.47 Å and in none of the Fe2–Fe2 pairs at 3.50 Å. The moments within atomic spheres, whose radii are about 0.4 of each atom's shortest bond and so grow with it, are Fe1 −3.19, Fe2 3.12, Ti −0.04 μB.", "This is the lowest state found from 14 collinear starts. On the structure relaxed from parallel spins, rougher runs with fewer k-points give the states these energies in meV per Fe, by the share of pairs that are opposed: this order (none of Fe1–Fe1 at 2.96 Å, all of Fe1–Fe2 at 3.48 Å and all at 3.58 Å), −58; none of Fe1–Fe1 at 2.96 Å, all of Fe1–Fe2 at 3.48 Å and none at 3.58 Å, −39; none of Fe1–Fe1 at 2.96 Å, half of Fe1–Fe2 at 3.48 Å and all at 3.58 Å, −32; all of Fe1–Fe1 at 2.96 Å, half of Fe1–Fe2 at 3.48 Å and half at 3.58 Å, −15.5; parallel, 0. With each relaxed and with the full k-points, this state lies 80 meV per Fe below parallel spins. The list leaves out further states, from −28 up.", "Band gap (revPBE+D3): none, so it is a metal. The density of states at the Fermi level, averaged over about 0.1 eV, is 0.89 per eV per atom. Its spin polarisation is 10%, in favour of the minority spin."], "on_the_method": {"caveats": ["D3's coefficients for Fe aren't steady in this crystal. As its lengths go from 85% to 102%, their change moves D3's energy by 98 meV per atom, by the program s-dftd3. In our tests of HSE06+D3, crystals in which it moved by over 8 meV per atom typically came out 2% larger in volume than in r²SCAN+rVV10, and others 3% smaller. So this cell and its energy may be false.", "D3's coefficients change steeply with this crystal's size, which may have given it a false cell, energy, modulus or magnetic order."]}}, "run_times": {"this_calculation": ["The learned potential PET-OMat, first guess at the structure, which DFT may not use (14 atoms): 14 s on 4 vCPUs (AMD EPYC).", "revPBE+D3 single point, 12 runs: from 3 s (14 atoms, 5×5×5 k-mesh, light settings) to 2.1 min (14 atoms, 5×5×5 k-mesh, spin-polarised, light settings) on 4 vCPUs (Intel Xeon), summing to 8.0 min.", "revPBE+D3 single point, 7 runs (spin-polarised): from 24 s (28 atoms, 64 k-points, light settings) to 2.2 min (14 atoms, 576 k-points) on 16 vCPUs (Intel Xeon), summing to 7.7 min.", "revPBE+D3 relaxation, 4 runs (spin-polarised): from 47 s (14 atoms, 245 k-points, 6 steps) to 4.0 min (28 atoms, 150 k-points, 8 steps) on 16 vCPUs (Intel Xeon), summing to 7.8 min.", "revPBE+D3 single point with band energies (14 atoms, 576 k-points, bands at 244 k-points, spin-polarised): 51 s on 16 vCPUs (Intel Xeon).", "s-dftd3, D3 dispersion energies at several volumes (14 atoms): 1 s on 4 vCPUs (AMD EPYC).", "Together these used 4.9 vCPU-hours."]}}